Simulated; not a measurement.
{"material": "amorphous SiO₂/largely crystalline HfO₂ with an oxide layer of 50% Nb and 50% Ti", "family": "dipole layers between amorphous silica and largely crystalline hafnia", "design": {"dopant": "Nb", "codopant": "Ti", "share": 50}, "added_cations_1e14_per_cm2": {"Nb": 3.63, "Ti": 3.63}, "method": "Learned potentials made this structure. NEP89 quenched the two films, and PET-MAD relaxed them, and then, with every mass set to 25 u, melted the middle of the stack at 5000 K, held it at 3200 K for 4.5 ps, cooled it to 1400 K in 9 ps and then to 100 K, and relaxed it. r²SCAN at 500 eV (PAW, Γ point, dipole correction) then relaxed it for up to 12 steps, towards 0.12 eV/Å. Atoms tagged 0 stayed where the potentials put them, and those tagged 2 moved as one body. The undoped stacks' and crystalline oxides' values were calculated beforehand in the DFT code, with the same PAW files. A threshold shift is the vacuum step of a blank, which is the same stack with a layer of HfO₂, less this stack's.", "check_against_measurements": "This method missed its check: for six elements, differences between mean shifts were 0.32 V off, where 0.25 was allowed and predicting no change gives 0.44. That supports a large change's direction, and not its size. The other quantities are unchecked. No measured shift was compared for Nb. Measured with Ti alone, in other stacks: about +0.25 V for 1 nm of its oxide (Maeng et al., Applied Physics Letters 96, 082905, 2010).", "limits": "There is no silicon channel, gate metal or fixed charge, and the layer was put at the interface by hand. The potentials have no explicit long-range electrostatics. PET-MAD's energies favour large dipoles more than r²SCAN's do, so it probably exaggerates differences between layers. The slab's free faces can set its gap. The melt's height is fixed by an assumed volume for each oxide, which the added thickness mostly repeats.", "note": "This is one small glass. Its step scatters from glass to glass by 0.6 to 1.2 V, depending on the layer, so only the mean of many is a prediction. A state's shares are as the DFT code divides it among the atoms, and another division would give other shares.", "zero_of_the_shifts": "The blank only adds HfO₂ to HfO₂, which should shift nothing, yet its vacuum step lies 0.26 ± 0.05 V from that of the stack with no layer, for an unknown cause. So the zero of these shifts is unsure by about that much, and those from the blank were mostly more negative than the measured ones. This layer's mean shift is negative from the blank and positive from the stack with no layer, so the calculation doesn't show which way it moves a threshold.", "threshold_shift_of_all_cells_V": {"mean": -0.101, "standard_error": 0.06, "cells": 127, "mean_from_the_stack_with_no_layer": 0.162}, "r2SCAN": {"vacuum_step_hafnia_less_silica_eV": -1.333, "slab_gap_eV": 3.315, "highest_filled_state_shares": {"O": 0.94, "Si": 0.0, "Hf": 0.05, "Ti": 0.01, "Nb": 0.0}, "lowest_empty_state_shares": {"O": 0.2, "Si": 0.0, "Hf": 0.07, "Ti": 0.69, "Nb": 0.04}, "threshold_shift_V": -0.095, "largest_force_left_eV_per_angstrom": 0.115, "dopants": {"Nb": {"effective_coordination_number": 4.39, "oxygen_bond_angstrom": 1.901, "share_of_its_oxygens_on_Si": 0.33, "share_of_its_oxygens_on_Hf": 0.61}, "Ti": {"effective_coordination_number": 4.03, "oxygen_bond_angstrom": 1.857, "share_of_its_oxygens_on_Si": 0.29, "share_of_its_oxygens_on_Hf": 0.71}}, "Si_O_Si_bridges": 40, "oxygens_on_one_Si": 16, "O_O_bonds": 0}, "structure_from_the_learned_potentials": {"cell_angstrom": [10.5, 10.5, 29.0], "elements": "O Si Si Si O O O Si O O O Si Si O Si O Si Si Si O Si O O Si O O O Si Si O O O O O Si O O Si O O Si O O O O Si O O Si O O O O Si O Si O O O Si Si O O Si O O O O O O O O O O O O O O O Hf O O O Hf O O O Hf O O Hf O Hf O O O O Hf O O O Hf O O Hf O O Hf Hf Hf O O O Hf O Hf O O O O O Hf Hf Hf Hf O O O Hf Hf O O Hf O O O Hf Hf Hf O Hf O O O O O O Ti Ti Nb O O O O O O O O O O Nb Ti Nb O Ti O O O O Nb", "tags": "00111100000110111001000110100110001110100111110011010100111110001101111012212111111212121221211121122221122121122121221212122111122212221121222111111111111111111111111111", "positions_angstrom": [[3.377, 3.662, 5.68], [4.443, 4.417, 6.664], [7.014, 6.393, 8.824], [9.985, 0.686, 13.801], [7.702, 8.226, 13.346], [1.241, 6.356, 11.726], [4.053, 10.207, 8.129], [3.452, 9.07, 7.126], [10.32, 10.194, 5.494], [0.429, 7.787, 6.777], [9.6, 4.135, 6.991], [2.782, 0.039, 15.483], [5.272, 0.452, 9.013], [0.727, 4.237, 5.036], [3.626, 3.106, 11.875], [5.637, 2.103, 8.902], [0.008, 7.089, 10.936], [1.226, 7.245, 8.125], [0.24, 4.218, 8.11], [2.765, 4.268, 12.583], [5.361, 7.169, 6.608], [0.87, 9.965, 7.948], [9.397, 2.346, 5.003], [8.5, 9.123, 12.262], [0.642, 0.993, 10.018], [4.699, 8.564, 6.222], [8.035, 3.7, 11.483], [9.644, 3.925, 5.404], [10.428, 0.563, 8.624], [1.933, 9.11, 15.394], [9.105, 10.175, 9.045], [4.219, 6.012, 6.541], [7.773, 5.666, 7.636], [6.551, 6.678, 5.616], [1.536, 0.741, 11.359], [4.59, 3.791, 10.763], [9.998, 3.718, 9.458], [0.819, 9.331, 6.448], [4.956, 0.336, 10.588], [2.749, 7.837, 7.963], [1.814, 3.294, 5.883], [7.926, 7.656, 9.386], [0.726, 0.665, 12.741], [9.381, 3.888, 19.431], [7.194, 2.289, 13.824], [1.274, 4.953, 12.57], [6.019, 4.172, 6.271], [0.948, 5.666, 8.221], [7.793, 9.325, 9.464], [6.579, 10.051, 8.663], [9.992, 1.498, 7.37], [9.83, 8.314, 11.773], [1.41, 1.772, 5.472], [5.26, 3.689, 9.293], [2.364, 9.515, 5.998], [7.235, 5.285, 6.126], [5.165, 9.149, 12.857], [2.599, 1.987, 11.35], [0.586, 7.726, 9.557], [9.46, 4.263, 10.92], [6.324, 5.143, 15.358], [4.112, 3.984, 8.189], [5.928, 7.349, 8.136], [10.37, 1.303, 5.789], [6.295, 5.006, 9.459], [0.218, 3.913, 11.89], [1.483, 3.366, 7.481], [7.528, 9.502, 11.041], [2.579, 9.976, 11.493], [9.39, 5.893, 10.756], [3.435, 0.431, 14.083], [8.346, 4.826, 5.01], [6.661, 3.887, 18.999], [3.435, 5.31, 22.18], [10.434, 0.059, 22.177], [2.473, 6.558, 15.875], [6.933, 7.837, 21.989], [4.034, 4.409, 18.722], [7.785, 5.703, 17.702], [10.364, 8.554, 19.961], [5.043, 6.538, 20.35], [1.864, 1.321, 20.293], [3.711, 10.124, 16.777], [10.434, 3.836, 23.565], [0.422, 0.035, 18.506], [8.683, 2.542, 23.937], [4.135, 9.48, 19.531], [1.684, 1.173, 22.459], [3.168, 2.041, 18.183], [5.183, 7.795, 23.945], [3.435, 3.834, 23.562], [9.791, 4.373, 16.191], [5.186, 1.172, 22.459], [1.978, 8.535, 17.904], [1.641, 6.496, 20.357], [9.525, 8.366, 18.101], [3.433, 2.583, 21.976], [0.24, 9.319, 16.682], [4.998, 1.785, 20.339], [1.688, 4.982, 23.996], [3.434, 0.056, 22.174], [8.684, 6.428, 22.477], [1.683, 2.542, 23.93], [5.108, 5.086, 16.501], [0.588, 5.882, 15.886], [8.684, 10.239, 23.993], [10.435, 5.312, 22.184], [5.79, 5.739, 18.586], [10.433, 9.092, 23.572], [0.491, 2.7, 15.918], [10.054, 2.315, 17.613], [5.184, 2.541, 23.931], [10.427, 2.587, 21.978], [6.493, 1.818, 15.702], [5.185, 4.981, 23.995], [8.374, 3.762, 17.579], [10.425, 7.839, 21.99], [8.681, 7.796, 23.951], [0.505, 5.852, 17.994], [6.933, 2.585, 21.977], [4.757, 8.019, 15.231], [8.684, 1.175, 22.462], [6.852, 1.916, 19.638], [5.186, 6.424, 22.473], [6.936, 3.834, 23.565], [9.33, 6.583, 20.238], [8.654, 9.3, 20.504], [8.731, 1.449, 20.318], [2.583, 10.46, 18.778], [3.434, 9.09, 23.568], [6.936, 5.31, 22.181], [1.685, 10.237, 23.99], [10.499, 2.04, 19.585], [5.183, 10.237, 23.991], [1.681, 7.796, 23.943], [8.686, 4.983, 23.997], [3.314, 7.746, 19.866], [3.291, 2.976, 19.947], [6.934, 9.09, 23.571], [1.363, 3.741, 19.889], [1.684, 6.425, 22.473], [6.935, 0.057, 22.177], [3.432, 7.835, 21.988], [4.193, 7.111, 18.036], [2.083, 3.94, 16.29], [7.2, 3.84, 15.859], [9.973, 10.315, 15.182], [3.715, 3.569, 16.999], [6.565, 3.361, 12.677], [6.46, 8.683, 14.705], [6.891, 7.681, 18.685], [1.748, 9.15, 20.31], [9.924, 7.488, 15.915], [9.943, 2.207, 14.33], [8.793, 0.068, 12.918], [0.79, 5.216, 14.057], [7.466, 8.9, 16.309], [6.248, 0.017, 14.862], [6.032, 4.743, 13.779], [4.682, 2.454, 15.952], [0.158, 5.336, 19.665], [6.967, 8.928, 20.053], [4.228, 0.04, 12.334], [6.615, 10.443, 19.289], [8.189, 7.45, 17.11], [7.358, 1.893, 17.538], [1.694, 1.088, 16.035], [4.814, 2.267, 12.658], [7.022, 6.611, 15.446], [3.399, 7.95, 16.531]]}, "structure_after_r2SCAN": {"cell_angstrom": [10.5, 10.5, 29.0], "elements": "O Si Si Si O O O Si O O O Si Si O Si O Si Si Si O Si O O Si O O O Si Si O O O O O Si O O Si O O Si O O O O Si O O Si O O O O Si O Si O O O Si Si O O Si O O O O O O O O O O O O O O O Hf O O O Hf O O O Hf O O Hf O Hf O O O O Hf O O O Hf O O Hf O O Hf Hf Hf O O O Hf O Hf O O O O O Hf Hf Hf Hf O O O Hf Hf O O Hf O O O Hf Hf Hf O Hf O O O O O O Ti Ti Nb O O O O O O O O O O Nb Ti Nb O Ti O O O O Nb", "tags": "00111100000110111001000110100110001110100111110011010100111110001101111012212111111212121221211121122221122121122121221212122111122212221121222111111111111111111111111111", "positions_angstrom": [[3.377, 3.662, 5.68], [4.443, 4.417, 6.664], [7.013, 6.397, 8.826], [10.131, 0.551, 13.868], [7.764, 8.163, 13.324], [1.298, 6.373, 11.695], [4.053, 10.207, 8.129], [3.452, 9.07, 7.126], [10.32, 10.194, 5.494], [0.429, 7.787, 6.777], [9.6, 4.135, 6.991], [3.013, -0.136, 15.541], [5.269, 0.452, 9.024], [0.727, 4.237, 5.036], [3.692, 3.126, 11.865], [5.653, 2.098, 8.877], [0.049, 7.097, 10.93], [1.226, 7.245, 8.125], [0.24, 4.218, 8.11], [2.844, 4.308, 12.542], [5.361, 7.169, 6.608], [0.87, 9.965, 7.948], [9.397, 2.346, 5.003], [8.562, 9.111, 12.28], [0.683, 1.007, 9.998], [4.699, 8.564, 6.222], [8.095, 3.696, 11.488], [9.644, 3.925, 5.404], [10.428, 0.563, 8.624], [2.271, 8.89, 15.385], [9.113, 10.177, 9.056], [4.219, 6.012, 6.541], [7.773, 5.666, 7.636], [6.551, 6.678, 5.616], [1.573, 0.777, 11.346], [4.611, 3.779, 10.722], [10.032, 3.718, 9.476], [0.819, 9.331, 6.448], [4.95, 0.361, 10.598], [2.749, 7.837, 7.963], [1.814, 3.294, 5.883], [7.914, 7.658, 9.413], [0.745, 0.784, 12.712], [9.798, 3.829, 19.5], [7.348, 2.219, 13.794], [1.356, 4.987, 12.555], [6.019, 4.172, 6.271], [0.948, 5.666, 8.221], [7.803, 9.33, 9.49], [6.579, 10.046, 8.701], [9.992, 1.498, 7.37], [9.893, 8.326, 11.771], [1.41, 1.772, 5.472], [5.286, 3.684, 9.268], [2.364, 9.515, 5.998], [7.235, 5.285, 6.126], [5.18, 9.256, 12.92], [2.658, 2.004, 11.359], [0.593, 7.74, 9.548], [9.515, 4.275, 10.939], [6.707, 5.073, 15.438], [4.112, 3.984, 8.189], [5.928, 7.349, 8.136], [10.37, 1.303, 5.789], [6.31, 5.006, 9.452], [0.262, 3.948, 11.933], [1.483, 3.366, 7.481], [7.591, 9.538, 11.074], [2.582, 10.001, 11.539], [9.432, 5.901, 10.765], [3.43, 0.544, 14.162], [8.346, 4.826, 5.01], [7.061, 3.807, 19.08], [3.882, 5.269, 22.254], [10.88, 0.018, 22.251], [2.838, 6.358, 15.991], [7.38, 7.796, 22.064], [4.428, 4.324, 18.778], [8.18, 5.611, 17.761], [10.81, 8.532, 20.011], [5.483, 6.492, 20.424], [2.311, 1.262, 20.358], [4.059, 9.972, 16.738], [10.881, 3.795, 23.64], [0.729, -0.079, 18.752], [9.129, 2.501, 24.011], [4.498, 9.447, 19.476], [2.131, 1.131, 22.534], [3.56, 1.968, 18.215], [5.63, 7.753, 24.019], [3.882, 3.793, 23.636], [10.227, 4.203, 16.29], [5.632, 1.13, 22.534], [2.274, 8.485, 17.912], [2.07, 6.465, 20.42], [9.885, 8.309, 18.184], [3.879, 2.542, 22.05], [0.58, 9.235, 16.736], [5.424, 1.719, 20.402], [2.135, 4.941, 24.07], [3.881, 0.015, 22.248], [9.131, 6.387, 22.551], [2.13, 2.501, 24.004], [5.512, 5.005, 16.593], [0.927, 5.772, 15.941], [9.131, 10.198, 24.068], [10.882, 5.271, 22.258], [6.181, 5.653, 18.662], [10.88, 9.05, 23.646], [0.84, 2.501, 16.068], [10.428, 2.175, 17.752], [5.631, 2.5, 24.006], [10.873, 2.546, 22.052], [6.9, 1.757, 15.75], [5.631, 4.94, 24.069], [8.761, 3.68, 17.67], [10.872, 7.798, 22.065], [9.128, 7.754, 24.026], [0.911, 5.767, 18.067], [7.38, 2.544, 22.051], [5.091, 7.866, 15.289], [9.13, 1.134, 22.536], [7.262, 1.816, 19.695], [5.633, 6.382, 22.547], [7.382, 3.793, 23.639], [9.749, 6.515, 20.316], [9.1, 9.233, 20.628], [9.128, 1.399, 20.41], [2.921, 10.4, 18.786], [3.881, 9.049, 23.643], [7.383, 5.269, 22.256], [2.132, 10.196, 24.064], [10.905, 1.967, 19.72], [5.63, 10.196, 24.065], [2.128, 7.754, 24.018], [9.133, 4.942, 24.072], [3.751, 7.715, 19.96], [3.713, 2.882, 20.006], [7.381, 9.048, 23.645], [1.791, 3.679, 19.974], [2.131, 6.384, 22.548], [7.382, 0.016, 22.251], [3.879, 7.794, 22.062], [4.546, 7.029, 18.116], [2.48, 3.686, 16.241], [7.622, 3.775, 15.89], [10.293, 10.003, 15.092], [4.108, 3.488, 17.049], [6.679, 3.343, 12.726], [6.763, 8.616, 14.859], [7.29, 7.586, 18.746], [2.203, 9.091, 20.378], [10.281, 7.363, 16.03], [10.07, 1.976, 14.64], [8.872, 0.012, 13.017], [0.974, 5.273, 14.065], [7.863, 8.834, 16.374], [6.525, -0.058, 14.977], [6.299, 4.716, 13.878], [5.112, 2.374, 16.044], [0.584, 5.27, 19.751], [7.448, 8.817, 20.132], [4.238, 0.097, 12.367], [7.044, 10.329, 19.39], [8.568, 7.361, 17.193], [7.744, 1.824, 17.601], [1.836, 0.671, 16.386], [4.877, 2.325, 12.684], [7.405, 6.54, 15.534], [3.72, 7.811, 16.592]]}, "run_times": ["melt and quench of 2 cells with the learned potential PET-MAD, 64 runs (170 atoms): 3,146 to 6,176 s each on 4 vCPUs (AMD EPYC, Intel Xeon).", "r²SCAN relaxation, 128 runs (170 atoms): 121 to 944 s each on 16 vCPUs (AMD EPYC, Intel Xeon).", "HSE06 single point, 4 runs (170 atoms): 525 to 1,645 s each on 16 vCPUs (AMD EPYC, Intel Xeon)."]}